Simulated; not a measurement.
{"material": "YCu₅ on AlN(10-10)", "family": "contacts to nitride semiconductors", "design": {"semiconductor": "AlN", "face": "(10-10)", "contact": "YCu5"}, "name": "YCu₅ on AlN(10-10)", "semiconductor": "AlN", "semiconductor_face": "(10-10)", "contact": "YCu5", "contact_structure": "relaxed from COD 2106139", "contact_space_group": "P6/mmm", "spin": "none, so any magnetic order is left out", "terminating_element": null, "segregated_element": null, "method": "Periodic cells of alternating semiconductor and contact, each with two interfaces and its own orientation of the contact, which takes the strain. The learned potential PET-MAD chose each cell's endings and arrangement. Our DFT code then relaxed all but the semiconductor's middle in r²SCAN (PAW, 480 eV). A barrier joins r²SCAN's Fermi level to the bulk's HSE06 band edges through the electrostatic potential in that middle, with spin–orbit coupling in the valence edge. It and the interface energy are means of the cell's two interfaces. The interface energy is against the bulk semiconductor and the strained contact, whose strain energy is the learned potential's, at the chemical potentials given, which are in the middle of any range that is left free, and against the pure element for any added atoms. That with no reservoir has each cell at the potentials that favour it least, of those that the two crystals allow. A relaxation has settled once its forces are under 0.12 eV/Å and the next step promises under 0.03 eV, or once they are under 0.35 eV/Å and two steps have gained under 0.03 eV.", "check_against_measurements": {"summary": "This method failed its comparison with measurements on such contacts. Against published electron barriers of 13 contacts on GaN and AlN, it was 1.16 eV off (root mean square), though studies of n-type and p-type layers differ by more than that among themselves. Within one study, the difference between two contacts was 1.00 eV off, which is worse than the 0.42 eV of predicting none. AlGaN₂, BN, most compounds and interface energies are unchecked. That comparison came before the search was made to favour stoichiometric faces, and a rerun of most of its cases was still worse than predicting none. The calculated gaps of GaN and AlN are 3.15 and 5.61 eV, against a measured 3.43 (Liu et al., MRS Proceedings) and 6.02 (Physical Review B 82, 075208, 2010). So these values are this method's, and aren't known to be a real contact's.", "properties": {}}, "notes": ["with one cell, the barrier is that of the arrangement found, and another search could give a different one", "every interface is clean and at 0 K; the search lets the outer 3 to 4 Å of each crystal mix, which for a reactive metal can take up most or all of the contact, as that may be only 11 Å thick", "the search is short and can miss the lowest arrangement, and the barriers have no image lowering or band bending", "the k-mesh is shifted to leave out the zone's centre, so states at a band's very edge aren't sampled; a negative barrier means that the Fermi level lies in the band, and its size is rough", "VASP supplied the band edges' small steps from the k-mesh to the true extrema, and the spin–orbit shift", "in choosing the cells, any more or less N than a stoichiometric face has was priced at whichever end of the semiconductor's range of chemical potentials favours it least"], "electron_barrier_eV": 2.5, "hole_barrier_eV": 3.11, "hse06_band_gap_eV": 5.61, "interface_energy_J_per_m2": 1.23, "interface_energy_with_no_reservoir_J_per_m2": 1.42, "values_are": "means over the cells", "cells_without_a_result": 0, "barrier_standard_error_eV": 0.27, "barrier_standard_error_is": "from the 0.27 eV by which such a contact's cells usually scatter", "chemical_potentials_against_the_elements_eV": {"Al": -1.63, "N": -1.63, "Y": -0.6, "Cu": -0.12}, "cells": [{"contact_face": "(10-10)", "contact_strains_percent": [2.6, -0.4], "area_angstrom2": 61.8, "formula": "Al72Cu48N72Y12", "electron_barrier_eV": 2.5, "hole_barrier_eV": 3.11, "interface_energy_J_per_m2": 1.23, "k_mesh": [6, 2, 1], "largest_force_eV_per_angstrom": 0.087, "relaxation_settled": true, "thickest_mixed_layer_angstrom": 0.0, "contact_atoms": 60, "contact_atoms_over_3.6_angstrom_from_the_semiconductors": 48, "structure_from_the_learned_potential": {"lattice_angstrom": [[0.0, 4.974, 0.0], [-12.424, 0.0, 0.0], [-1.498, -0.0, 39.762]], "species": ["Cu", "Cu", "Cu", "Cu", "Cu", "Cu", "Cu", "Cu", "Cu", "Cu", "Cu", "Cu", "Cu", "Cu", "Cu", "Y", "Y", "Y", "N", "Al", "Al", "Al", "Al", "N", "N", "N", "Al", "Al", "N", "N", "N", "N", "Al", "Al", "N", "N", "Al", "Al", "Al", "Al", "N", "N", "N", "N", "N", "N", "Al", "Al", "Al", "Al", "Al", "N", "Al", "N", "Al", "N", "Al", "N", "Al", "N", "Al", "N", "Al", "N", "Al", "N", "Al", "N", "Al", "N", "Al", "N", "Al", "N", "Al", "N", "Al", "N", "Al", "N", "Al", "N", "Al", "N", "Al", "N", "Al", "N", "Al", "N", "Al", "N", "Al", "N", "Al", "N", "Al", "N", "Al", "N", "Al", "N", "Al", "N", "Al", "N", "Al", "N", "Al", "N", "Al", "N", "Al", "N", "Al", "N", "Al", "N", "Al", "N", "Al", "N", "Al", "N", "Al", "N", "Al", "N", "Al", "N", "Al", "Al", "Al", "Al", "N", "N", "N", "N", "N", "N", "Al", "Al", "Al", "Al", "N", "N", "Al", "Al", "N", "N", "N", "N", "Al", "Al", "N", "N", "N", "Al", "Al", "Al", "Al", "N", "Y", "Y", "Y", "Cu", "Cu", "Cu", "Cu", "Cu", "Cu", "Cu", "Cu", "Cu", "Cu", "Cu", "Cu", "Cu", "Cu", "Cu", "Y", "Y", "Y", "Cu", "Cu", "Cu", "Cu", "Cu", "Cu", "Cu", "Cu", "Cu", "Cu", "Cu", "Cu", "Cu", "Cu", "Cu", "Y", "Y", "Y", "Cu", "Cu", "Cu"], "cartesian_positions_angstrom": [[-9.35, 2.753, -16.337], [-5.214, 2.748, -16.209], [-1.059, 2.748, -16.188], [-3.138, 1.498, -15.678], [-3.138, 3.975, -15.644], [-11.407, 1.505, -15.63], [-7.288, 1.506, -15.625], [-11.405, 3.98, -15.606], [-7.291, 3.975, -15.599], [-9.346, 0.237, -14.84], [-5.256, 0.229, -14.814], [-1.022, 0.232, -14.801], [-3.143, 0.293, -13.642], [-11.4, 0.312, -13.511], [-7.297, 0.312, -13.503], [-9.334, 2.724, -13.428], [-5.046, 2.71, -13.164], [-1.276, 2.712, -13.123], [-3.099, 3.035, -11.294], [-3.11, 4.962, -11.251], [-9.317, 4.982, -11.24], [-6.231, 4.974, -11.227], [-12.413, 4.971, -11.223], [-9.321, 3.094, -11.231], [-0.081, 3.075, -11.211], [-6.139, 3.078, -11.21], [-10.903, 2.507, -10.353], [-7.739, 2.507, -10.351], [-10.864, 0.608, -10.337], [-4.661, 0.598, -10.336], [-7.774, 0.61, -10.332], [-1.557, 0.599, -10.333], [-4.616, 2.492, -10.25], [-1.592, 2.491, -10.234], [-10.88, 3.084, -8.552], [-7.758, 3.085, -8.552], [-10.868, 4.98, -8.517], [-7.769, 4.981, -8.515], [-4.661, 4.981, -8.507], [-1.555, 4.981, -8.503], [-4.645, 3.086, -8.498], [-1.567, 3.087, -8.488], [-12.424, 0.6, -7.634], [-6.214, 0.6, -7.634], [-3.108, 0.6, -7.626], [-9.319, 0.6, -7.635], [-9.319, 2.501, -7.64], [-6.222, 2.498, -7.618], [-12.413, 2.498, -7.614], [-3.109, 2.494, -7.582], [-6.213, 0.013, -5.824], [-6.212, 3.088, -5.837], [-3.106, 0.013, -5.815], [-3.106, 3.091, -5.82], [0.002, 0.013, -5.823], [0.001, 3.088, -5.836], [-9.318, 0.013, -5.827], [-9.318, 3.086, -5.847], [-7.765, 2.501, -4.931], [-7.765, 0.602, -4.931], [-4.659, 2.501, -4.931], [-4.659, 0.602, -4.931], [-1.553, 2.501, -4.931], [-1.553, 0.602, -4.931], [-10.871, 2.501, -4.931], [-10.871, 0.602, -4.931], [-4.659, 0.014, -3.138], [-4.659, 3.089, -3.138], [-1.553, 0.014, -3.138], [-1.553, 3.089, -3.138], [-10.871, 0.014, -3.138], [-10.871, 3.089, -3.138], [-7.765, 0.014, -3.138], [-7.765, 3.089, -3.138], [-6.212, 2.501, -2.242], [-6.212, 0.602, -2.242], [-3.106, 2.501, -2.242], [-3.106, 0.602, -2.242], [0.0, 2.501, -2.242], [0.0, 0.602, -2.242], [-9.318, 2.501, -2.242], [-9.318, 0.602, -2.242], [-3.106, 0.014, -0.448], [-3.106, 3.089, -0.448], [0.0, 0.014, -0.448], [0.0, 3.089, -0.448], [-9.318, 0.014, -0.448], [-9.318, 3.089, -0.448], [-6.212, 0.014, -0.448], [-6.212, 3.089, -0.448], [-4.659, 2.501, 0.448], [-4.659, 0.602, 0.448], [-1.553, 2.501, 0.448], [-1.553, 0.602, 0.448], [-10.871, 2.501, 0.448], [-10.871, 0.602, 0.448], [-7.765, 2.501, 0.448], [-7.765, 0.602, 0.448], [-1.553, 0.014, 2.242], [-1.553, 3.089, 2.242], [-10.871, 0.014, 2.242], [-10.871, 3.089, 2.242], [-7.765, 0.014, 2.242], [-7.765, 3.089, 2.242], [-4.659, 0.014, 2.242], [-4.659, 3.089, 2.242], [-3.106, 2.501, 3.138], [-3.106, 0.602, 3.138], [0.0, 2.501, 3.138], [0.0, 0.602, 3.138], [-9.318, 2.501, 3.138], [-9.318, 0.602, 3.138], [-6.212, 2.501, 3.138], [-6.212, 0.602, 3.138], [0.0, 0.014, 4.931], [0.0, 3.089, 4.931], [-9.318, 0.014, 4.931], [-9.318, 3.089, 4.931], [-6.212, 0.014, 4.931], [-6.212, 3.089, 4.931], [-3.106, 0.014, 4.931], [-3.106, 3.089, 4.931], [-1.551, 2.501, 5.823], [-1.553, 0.602, 5.836], [-10.87, 2.5, 5.827], [-10.871, 0.6, 5.847], [-7.766, 2.501, 5.824], [-7.765, 0.602, 5.836], [-4.659, 2.5, 5.815], [-4.659, 0.605, 5.819], [-4.658, 4.982, 7.582], [-1.541, 4.987, 7.616], [-7.774, 4.986, 7.616], [-10.87, 4.99, 7.64], [-4.658, 3.088, 7.625], [-10.87, 3.088, 7.634], [-1.551, 3.088, 7.633], [-7.765, 3.088, 7.634], [-3.12, 0.602, 8.492], [-6.197, 0.602, 8.494], [-3.104, 2.496, 8.503], [-6.211, 2.496, 8.504], [-12.419, 2.496, 8.517], [-9.32, 2.497, 8.518], [-0.008, 0.6, 8.552], [-9.309, 0.6, 8.551], [-3.145, 4.979, 10.24], [-6.168, 4.979, 10.244], [-3.105, 3.087, 10.332], [-6.208, 3.086, 10.333], [-12.416, 3.099, 10.335], [-9.324, 3.098, 10.337], [-9.287, 4.996, 10.35], [-0.027, 4.996, 10.354], [-7.688, 0.593, 11.211], [-1.63, 0.593, 11.21], [-10.868, 0.612, 11.228], [-1.538, 2.488, 11.224], [-7.776, 2.49, 11.226], [-10.872, 2.499, 11.244], [-4.657, 2.478, 11.25], [-4.656, 0.55, 11.296], [-2.785, 0.227, 13.136], [-6.55, 0.23, 13.146], [-10.835, 0.239, 13.424], [-0.476, 2.803, 13.498], [-8.796, 2.803, 13.509], [-4.645, 2.784, 13.639], [-2.521, 2.719, 14.797], [-6.755, 2.722, 14.812], [-10.85, 2.725, 14.836], [-0.483, 1.49, 15.594], [-8.792, 1.491, 15.6], [-0.487, 3.991, 15.623], [-8.79, 3.993, 15.629], [-4.638, 1.488, 15.641], [-4.639, 3.984, 15.679], [-2.56, 0.261, 16.19], [-6.715, 0.262, 16.199], [-10.851, 0.266, 16.331], [-2.574, 2.748, 17.687], [-6.702, 2.748, 17.693], [-10.853, 2.751, 17.716], [-0.519, 0.266, 17.748], [-4.636, 0.267, 17.767], [-8.758, 0.267, 17.753], [-2.568, 0.263, 19.179], [-6.704, 0.263, 19.178], [-10.849, 0.265, 19.164], [-0.498, 1.508, 19.878], [-4.636, 1.508, 19.88], [-8.776, 1.509, 19.88], [-0.498, 3.996, 19.88], [-4.636, 3.995, 19.881], [-8.775, 3.996, 19.882], [-2.568, 2.75, 20.575], [-6.704, 2.75, 20.579], [-10.849, 2.752, 20.59], [-2.572, 0.261, 22.066], [-6.7, 0.261, 22.06], [-10.85, 0.265, 22.037], [-0.519, 2.752, 22.006], [-4.632, 2.753, 21.992], [-8.756, 2.752, 22.008]]}, "structure_relaxed_in_r2scan": {"lattice_angstrom": [[0.0, 4.974, 0.0], [-12.424, 0.0, 0.0], [-1.498, -0.02, 39.716]], "species": ["Cu", "Cu", "Cu", "Cu", "Cu", "Cu", "Cu", "Cu", "Cu", "Cu", "Cu", "Cu", "Cu", "Cu", "Cu", "Y", "Y", "Y", "N", "Al", "Al", "Al", "Al", "N", "N", "N", "Al", "Al", "N", "N", "N", "N", "Al", "Al", "N", "N", "Al", "Al", "Al", "Al", "N", "N", "N", "N", "N", "N", "Al", "Al", "Al", "Al", "Al", "N", "Al", "N", "Al", "N", "Al", "N", "Al", "N", "Al", "N", "Al", "N", "Al", "N", "Al", "N", "Al", "N", "Al", "N", "Al", "N", "Al", "N", "Al", "N", "Al", "N", "Al", "N", "Al", "N", "Al", "N", "Al", "N", "Al", "N", "Al", "N", "Al", "N", "Al", "N", "Al", "N", "Al", "N", "Al", "N", "Al", "N", "Al", "N", "Al", "N", "Al", "N", "Al", "N", "Al", "N", "Al", "N", "Al", "N", "Al", "N", "Al", "N", "Al", "N", "Al", "N", "Al", "N", "Al", "N", "Al", "Al", "Al", "Al", "N", "N", "N", "N", "N", "N", "Al", "Al", "Al", "Al", "N", "N", "Al", "Al", "N", "N", "N", "N", "Al", "Al", "N", "N", "N", "Al", "Al", "Al", "Al", "N", "Y", "Y", "Y", "Cu", "Cu", "Cu", "Cu", "Cu", "Cu", "Cu", "Cu", "Cu", "Cu", "Cu", "Cu", "Cu", "Cu", "Cu", "Y", "Y", "Y", "Cu", "Cu", "Cu", "Cu", "Cu", "Cu", "Cu", "Cu", "Cu", "Cu", "Cu", "Cu", "Cu", "Cu", "Cu", "Y", "Y", "Y", "Cu", "Cu", "Cu"], "cartesian_positions_angstrom": [[-9.352, 2.79, -16.323], [-5.215, 2.789, -16.207], [-1.065, 2.789, -16.197], [-3.14, 1.549, -15.637], [-3.141, 4.012, -15.608], [-11.412, 1.558, -15.597], [-7.29, 1.559, -15.593], [-11.411, 4.006, -15.572], [-7.291, 4.004, -15.567], [-9.349, 0.276, -14.842], [-5.248, 0.276, -14.833], [-1.034, 0.277, -14.833], [-3.14, 0.34, -13.611], [-11.402, 0.348, -13.499], [-7.301, 0.348, -13.488], [-9.357, 2.766, -13.442], [-5.071, 2.76, -13.214], [-1.21, 2.761, -13.19], [-3.1, 3.061, -11.267], [-3.107, 4.96, -11.228], [-9.316, 4.994, -11.243], [-6.236, 4.977, -11.218], [-12.4, 4.975, -11.216], [-9.321, 3.104, -11.225], [-0.074, 3.087, -11.205], [-6.14, 3.089, -11.206], [-10.901, 2.512, -10.363], [-7.738, 2.513, -10.367], [-10.86, 0.613, -10.314], [-4.661, 0.603, -10.324], [-7.774, 0.614, -10.313], [-1.551, 0.602, -10.323], [-4.618, 2.496, -10.269], [-1.59, 2.495, -10.26], [-10.877, 3.086, -8.542], [-7.759, 3.086, -8.544], [-10.866, 4.982, -8.521], [-7.769, 4.982, -8.521], [-4.661, 4.984, -8.516], [-1.552, 4.983, -8.514], [-4.647, 3.089, -8.495], [-1.564, 3.089, -8.49], [-12.422, 0.6, -7.627], [-6.213, 0.6, -7.627], [-3.106, 0.601, -7.623], [-9.318, 0.6, -7.625], [-9.317, 2.501, -7.644], [-6.22, 2.5, -7.626], [-12.415, 2.5, -7.623], [-3.107, 2.497, -7.595], [-6.213, 0.014, -5.829], [-6.212, 3.088, -5.832], [-3.106, 0.013, -5.824], [-3.106, 3.091, -5.816], [0.001, 0.014, -5.828], [0.001, 3.088, -5.83], [-9.318, 0.013, -5.83], [-9.318, 3.087, -5.84], [-7.765, 2.501, -4.931], [-7.765, 0.602, -4.931], [-4.659, 2.501, -4.931], [-4.659, 0.602, -4.931], [-1.553, 2.501, -4.931], [-1.553, 0.602, -4.931], [-10.871, 2.501, -4.931], [-10.871, 0.602, -4.931], [-4.659, 0.014, -3.138], [-4.659, 3.089, -3.138], [-1.553, 0.014, -3.138], [-1.553, 3.089, -3.138], [-10.871, 0.014, -3.138], [-10.871, 3.089, -3.138], [-7.765, 0.014, -3.138], [-7.765, 3.089, -3.138], [-6.212, 2.501, -2.242], [-6.212, 0.602, -2.242], [-3.106, 2.501, -2.242], [-3.106, 0.602, -2.242], [0.0, 2.501, -2.242], [0.0, 0.602, -2.242], [-9.318, 2.501, -2.242], [-9.318, 0.602, -2.242], [-3.106, 0.014, -0.448], [-3.106, 3.089, -0.448], [0.0, 0.014, -0.448], [0.0, 3.089, -0.448], [-9.318, 0.014, -0.448], [-9.318, 3.089, -0.448], [-6.212, 0.014, -0.448], [-6.212, 3.089, -0.448], [-4.659, 2.501, 0.448], [-4.659, 0.602, 0.448], [-1.553, 2.501, 0.448], [-1.553, 0.602, 0.448], [-10.871, 2.501, 0.448], [-10.871, 0.602, 0.448], [-7.765, 2.501, 0.448], [-7.765, 0.602, 0.448], [-1.553, 0.014, 2.242], [-1.553, 3.089, 2.242], [-10.871, 0.014, 2.242], [-10.871, 3.089, 2.242], [-7.765, 0.014, 2.242], [-7.765, 3.089, 2.242], [-4.659, 0.014, 2.242], [-4.659, 3.089, 2.242], [-3.106, 2.501, 3.138], [-3.106, 0.602, 3.138], [0.0, 2.501, 3.138], [0.0, 0.602, 3.138], [-9.318, 2.501, 3.138], [-9.318, 0.602, 3.138], [-6.212, 2.501, 3.138], [-6.212, 0.602, 3.138], [0.0, 0.014, 4.931], [0.0, 3.089, 4.931], [-9.318, 0.014, 4.931], [-9.318, 3.089, 4.931], [-6.212, 0.014, 4.931], [-6.212, 3.089, 4.931], [-3.106, 0.014, 4.931], [-3.106, 3.089, 4.931], [-1.552, 2.5, 5.828], [-1.552, 0.601, 5.832], [-10.871, 2.5, 5.83], [-10.871, 0.599, 5.84], [-7.766, 2.5, 5.828], [-7.766, 0.601, 5.831], [-4.659, 2.5, 5.824], [-4.659, 0.604, 5.816], [-4.658, 4.983, 7.595], [-1.544, 4.986, 7.625], [-7.773, 4.986, 7.624], [-10.871, 4.987, 7.645], [-4.659, 3.087, 7.623], [-10.871, 3.086, 7.625], [-1.552, 3.086, 7.627], [-7.766, 3.086, 7.627], [-3.117, 0.601, 8.493], [-6.2, 0.601, 8.492], [-3.104, 2.496, 8.516], [-6.213, 2.496, 8.515], [-12.419, 2.494, 8.521], [-9.323, 2.494, 8.522], [-0.005, 0.598, 8.544], [-9.312, 0.598, 8.543], [-3.145, 4.981, 10.266], [-6.173, 4.98, 10.263], [-3.103, 3.087, 10.324], [-6.213, 3.087, 10.324], [-12.414, 3.098, 10.313], [-9.328, 3.097, 10.315], [-9.288, 4.997, 10.364], [-0.028, 4.997, 10.366], [-7.692, 0.598, 11.205], [-1.625, 0.599, 11.206], [-10.869, 0.614, 11.226], [-1.529, 2.486, 11.218], [-7.788, 2.486, 11.217], [-10.872, 2.504, 11.244], [-4.658, 2.471, 11.228], [-4.66, 0.571, 11.268], [-2.719, 0.265, 13.205], [-6.578, 0.265, 13.199], [-10.853, 0.271, 13.442], [-0.477, 2.826, 13.492], [-8.799, 2.826, 13.498], [-4.641, 2.817, 13.612], [-2.531, 2.752, 14.832], [-6.745, 2.752, 14.838], [-10.852, 2.753, 14.843], [-0.487, 1.506, 15.57], [-8.792, 1.506, 15.571], [-0.488, 4.033, 15.596], [-8.79, 4.033, 15.598], [-4.638, 1.512, 15.609], [-4.639, 4.023, 15.64], [-2.564, 0.288, 16.204], [-6.714, 0.288, 16.202], [-10.851, 0.288, 16.324], [-2.577, 2.773, 17.69], [-6.704, 2.773, 17.693], [-10.853, 2.771, 17.696], [-0.515, 0.289, 17.733], [-4.639, 0.291, 17.743], [-8.762, 0.289, 17.734], [-2.568, 0.286, 19.151], [-6.708, 0.286, 19.152], [-10.85, 0.285, 19.145], [-0.496, 1.528, 19.859], [-4.638, 1.53, 19.859], [-8.78, 1.529, 19.86], [-0.496, 4.016, 19.858], [-4.638, 4.017, 19.858], [-8.78, 4.015, 19.858], [-2.568, 2.771, 20.565], [-6.708, 2.771, 20.567], [-10.85, 2.769, 20.572], [-2.575, 0.282, 22.026], [-6.703, 0.282, 22.026], [-10.852, 0.28, 22.022], [-0.515, 2.772, 21.983], [-4.636, 2.773, 21.974], [-8.763, 2.772, 21.984]]}}], "notes_on_the_results": {"notes": ["the search could add or remove atoms at the chemical potentials given, as if from a reservoir, and the interface energy includes what that gained; had the two crystals been their only source, with pure elements left over, the same cells would give 1.42 J/m², or less if those elements reacted in turn"]}, "run_times": ["structure search with the learned potential PET-MAD, 2 runs (199 to 204 atoms): 781 to 834 s each on 16 vCPUs (AMD EPYC).", "r²SCAN relaxation in our DFT code (204 atoms): 870 s on 16 vCPUs (AMD EPYC).", "r²SCAN single point in our DFT code (204 atoms): 1,641 s on 16 vCPUs (AMD EPYC)."]}